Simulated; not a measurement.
{"material": "amorphous SiO₂/largely crystalline HfO₂ with an oxide layer of 50% Hg and 50% Mo", "family": "dipole layers between amorphous silica and largely crystalline hafnia", "design": {"dopant": "Mo", "codopant": "Hg", "share": 50}, "added_cations_1e14_per_cm2": {"Hg": 3.63, "Mo": 3.63}, "method": "Learned potentials made this structure. NEP89 quenched the two films, and PET-MAD relaxed them, and then, with every mass set to 25 u, melted the middle of the stack at 5000 K, held it at 3200 K for 4.5 ps, cooled it to 1400 K in 9 ps and then to 100 K, and relaxed it. r²SCAN at 500 eV (PAW, Γ point, dipole correction) then relaxed it for up to 12 steps, towards 0.12 eV/Å. Atoms tagged 0 stayed where the potentials put them, and those tagged 2 moved as one body. The undoped stacks' and crystalline oxides' values were calculated beforehand in the DFT code, with the same PAW files. A threshold shift is the vacuum step of a blank, which is the same stack with a layer of HfO₂, less this stack's.", "check_against_measurements": "This method missed its check: for six elements, differences between mean shifts were 0.32 V off, where 0.25 was allowed and predicting no change gives 0.44. That supports a large change's direction, and not its size. The other quantities are unchecked. No measured shift was compared for Hg. No measured shift was compared for Mo.", "limits": "There is no silicon channel, gate metal or fixed charge, and the layer was put at the interface by hand. The potentials have no explicit long-range electrostatics. PET-MAD's energies favour large dipoles more than r²SCAN's do, so it probably exaggerates differences between layers. The slab's free faces can set its gap. The melt's height is fixed by an assumed volume for each oxide, which the added thickness mostly repeats.", "note": "This is one small glass. Its step scatters from glass to glass by 0.6 to 1.2 V, depending on the layer, so only the mean of many is a prediction. A state's shares are as the DFT code divides it among the atoms, and another division would give other shares.", "zero_of_the_shifts": "The blank only adds HfO₂ to HfO₂, which should shift nothing, yet its vacuum step lies 0.26 ± 0.05 V from that of the stack with no layer, for an unknown cause. So the zero of these shifts is unsure by about that much, and those from the blank were mostly more negative than the measured ones.", "threshold_shift_of_all_cells_V": {"mean": -0.669, "standard_error": 0.073, "cells": 98, "mean_from_the_stack_with_no_layer": -0.416}, "left_out_of_the_mean_because": "the gap was under 0.2 eV", "r2SCAN": {"vacuum_step_hafnia_less_silica_eV": -1.535, "slab_gap_eV": 0.002, "highest_filled_state_shares": {"O": 0.87, "Si": 0.0, "Hf": 0.05, "Hg": 0.08, "Mo": 0.0}, "lowest_empty_state_shares": {"O": 0.86, "Si": 0.0, "Hf": 0.03, "Hg": 0.1, "Mo": 0.01}, "threshold_shift_V": -0.371, "largest_force_left_eV_per_angstrom": 0.096, "dopants": {"Hg": {"effective_coordination_number": 2.28, "oxygen_bond_angstrom": 2.133, "share_of_its_oxygens_on_Si": 0.44, "share_of_its_oxygens_on_Hf": 0.44}, "Mo": {"effective_coordination_number": 3.83, "oxygen_bond_angstrom": 1.789, "share_of_its_oxygens_on_Si": 0.06, "share_of_its_oxygens_on_Hf": 0.65}}, "Si_O_Si_bridges": 45, "oxygens_on_one_Si": 6, "O_O_bonds": 0}, "structure_from_the_learned_potentials": {"cell_angstrom": [10.5, 10.5, 30.0], "elements": "O O O O O Si O Si O O O O Si O Si O Si O Si O O O O Si O Si Si Si O Si O O O Si O Si Si O Si Si O O Si O O Si O Si O O O O O O O Si Si O O O O Si O O O O O O Si O O Si O Hf O O O O Hf Hf O O Hf O O Hf O O Hf O Hf O O O O O Hf O Hf O O O O O O O Hf O O O Hf Hf Hf O O Hf O Hf Hf O O O Hf Hf Hf O O O O O O Hf Hf Hf O O Hf O O O O O O Hf O Hg O O O O Hg O O O O Mo Hg O O O Mo O O Mo O Hg Mo O", "tags": "000101110101011001100000000101101110000000101101110011000101111110111101122221211211221121212222121122221221211221121212221111222112111211111212111111111111111111111111", "positions_angstrom": [[1.98, 3.914, 8.072], [7.871, 2.614, 8.19], [5.545, 5.747, 6.694], [5.505, 8.398, 10.694], [4.013, 0.08, 6.114], [2.484, 2.046, 11.516], [2.942, 3.14, 10.406], [0.876, 5.794, 11.653], [9.98, 6.447, 5.312], [9.354, 2.681, 12.921], [4.756, 4.007, 8.462], [5.947, 2.633, 13.292], [0.583, 4.335, 8.802], [7.337, 9.779, 9.52], [4.198, 8.705, 11.622], [0.914, 9.46, 9.052], [7.845, 2.907, 6.575], [10.062, 5.156, 12.372], [2.19, 10.298, 9.64], [8.814, 4.104, 6.054], [8.344, 1.584, 5.74], [6.611, 7.559, 8.371], [1.002, 4.284, 5.658], [5.262, 9.753, 6.73], [1.362, 9.98, 6.538], [8.335, 0.04, 6.262], [10.143, 5.045, 6.153], [0.197, 1.966, 13.546], [5.351, 8.254, 6.107], [6.189, 4.191, 13.733], [1.675, 0.877, 10.729], [2.798, 0.661, 8.366], [0.82, 7.392, 11.579], [7.753, 0.105, 10.842], [3.882, 1.51, 12.14], [9.176, 7.733, 5.951], [5.084, 4.227, 6.892], [10.095, 8.07, 7.247], [2.203, 3.553, 6.484], [0.196, 9.522, 7.603], [6.27, 3.27, 6.324], [4.989, 9.603, 8.317], [5.442, 1.914, 11.95], [9.394, 0.018, 7.517], [8.74, 1.256, 10.313], [4.365, 3.844, 10.007], [2.123, 1.965, 6.179], [3.812, 5.696, 12.19], [4.5, 9.599, 12.919], [4.332, 5.302, 10.693], [6.756, 10.362, 6.601], [8.835, 9.25, 5.333], [3.74, 7.296, 12.251], [6.437, 0.691, 11.595], [10.26, 2.956, 8.974], [2.582, 0.539, 6.766], [6.294, 7.138, 6.824], [3.138, 9.312, 10.509], [7.734, 7.048, 6.143], [4.882, 5.076, 13.251], [8.477, 3.805, 10.657], [8.86, 4.082, 12.238], [7.523, 4.68, 12.92], [2.255, 5.257, 12.383], [8.521, 9.609, 11.86], [10.331, 5.324, 7.755], [5.524, 2.92, 10.673], [0.858, 5.164, 10.14], [8.78, 2.663, 9.541], [4.826, 4.739, 17.595], [3.7, 4.014, 6.076], [6.081, 8.81, 9.255], [7.066, 7.81, 19.073], [1.76, 7.4, 23.16], [5.257, 0.716, 24.688], [0.009, 1.03, 22.861], [5.256, 3.524, 24.626], [1.536, 4.915, 20.751], [8.76, 2.149, 23.155], [5.21, 1.318, 19.17], [7.11, 5.176, 18.709], [1.757, 0.717, 24.683], [3.454, 3.969, 20.671], [6.896, 2.511, 18.928], [5.261, 8.777, 24.634], [5.26, 7.401, 23.164], [1.886, 10.294, 20.886], [3.563, 0.1, 18.945], [3.51, 10.065, 24.259], [1.842, 7.695, 20.919], [0.011, 10.067, 24.257], [6.504, 4.229, 15.296], [3.509, 1.031, 22.868], [8.76, 5.964, 24.685], [5.254, 5.963, 24.687], [7.013, 8.809, 22.683], [1.882, 1.223, 19.324], [0.009, 6.283, 22.866], [6.507, 3.715, 17.23], [3.407, 5.568, 19.505], [1.758, 5.963, 24.681], [3.509, 6.284, 22.865], [1.756, 3.524, 24.62], [7.008, 6.284, 22.872], [1.194, 7.144, 17.111], [3.502, 3.553, 22.67], [0.006, 4.813, 24.25], [5.232, 7.637, 20.975], [0.009, 8.804, 22.68], [8.699, 4.942, 20.793], [10.382, 3.716, 20.478], [3.505, 4.814, 24.252], [5.258, 2.149, 23.158], [8.759, 2.474, 21.084], [5.484, 10.219, 20.505], [7.01, 10.067, 24.264], [5.274, 2.37, 21.008], [1.758, 2.148, 23.152], [7.166, 9.109, 20.67], [1.762, 8.775, 24.629], [8.758, 3.525, 24.624], [0.004, 3.555, 22.667], [1.576, 6.368, 19.202], [5.162, 6.366, 19.169], [0.169, 9.226, 20.465], [8.836, 10.081, 20.434], [7.007, 3.558, 22.673], [7.009, 1.034, 22.874], [8.761, 8.776, 24.637], [9.656, 0.702, 16.813], [2.188, 4.655, 17.521], [7.007, 4.814, 24.256], [7.075, 3.696, 20.559], [3.601, 9.051, 20.45], [8.57, 7.545, 21.104], [8.764, 0.718, 24.685], [8.751, 6.41, 19.402], [1.702, 2.436, 21.007], [8.784, 3.24, 16.948], [6.443, 10.092, 17.96], [1.965, 1.96, 17.196], [3.518, 8.807, 22.678], [10.384, 7.663, 19.286], [8.76, 7.403, 23.165], [0.818, 10.102, 18.64], [3.373, 9.546, 14.695], [10.168, 8.052, 14.835], [0.113, 0.351, 13.548], [10.087, 5.38, 15.596], [10.338, 5.205, 18.901], [2.044, 9.6, 16.901], [5.071, 2.222, 17.178], [0.144, 2.443, 18.826], [1.479, 2.511, 12.682], [5.546, 7.558, 17.005], [10.244, 2.266, 16.905], [0.505, 9.114, 12.547], [3.526, 2.664, 19.15], [0.303, 2.48, 15.102], [8.594, 7.344, 17.205], [10.167, 6.964, 16.186], [7.323, 9.118, 15.559], [5.39, 4.909, 20.665], [3.302, 3.402, 17.004], [3.602, 7.847, 18.881], [7.954, 9.449, 13.734], [6.921, 8.567, 17.219], [3.37, 3.506, 15.323]]}, "structure_after_r2SCAN": {"cell_angstrom": [10.5, 10.5, 30.0], "elements": "O O O O O Si O Si O O O O Si O Si O Si O Si O O O O Si O Si Si Si O Si O O O Si O Si Si O Si Si O O Si O O Si O Si O O O O O O O Si Si O O O O Si O O O O O O Si O O Si O Hf O O O O Hf Hf O O Hf O O Hf O O Hf O Hf O O O O O Hf O Hf O O O O O O O Hf O O O Hf Hf Hf O O Hf O Hf Hf O O O Hf Hf Hf O O O O O O Hf Hf Hf O O Hf O O O O O O Hf O Hg O O O O Hg O O O O Mo Hg O O O Mo O O Mo O Hg Mo O", "tags": "000101110101011001100000000101101110000000101101110011000101111110111101122221211211221121212222121122221221211221121212221111222112111211111212111111111111111111111111", "positions_angstrom": [[1.98, 3.914, 8.072], [7.871, 2.614, 8.19], [5.545, 5.747, 6.694], [5.514, 8.394, 10.675], [4.013, 0.08, 6.114], [2.41, 2.066, 11.485], [2.879, 3.167, 10.398], [0.761, 5.844, 11.615], [9.98, 6.447, 5.312], [9.244, 2.718, 12.794], [4.756, 4.007, 8.462], [5.852, 2.622, 13.288], [0.583, 4.335, 8.802], [7.324, 9.816, 9.477], [4.208, 8.73, 11.577], [0.914, 9.46, 9.052], [7.845, 2.907, 6.575], [9.932, 5.23, 12.326], [2.17, 10.32, 9.629], [8.814, 4.104, 6.054], [8.344, 1.584, 5.74], [6.611, 7.559, 8.371], [1.002, 4.284, 5.658], [5.262, 9.753, 6.73], [1.362, 9.98, 6.538], [8.335, 0.04, 6.262], [10.143, 5.045, 6.153], [0.068, 1.988, 13.409], [5.351, 8.254, 6.107], [6.047, 4.213, 13.624], [1.61, 0.896, 10.698], [2.798, 0.661, 8.366], [0.696, 7.438, 11.494], [7.702, 0.16, 10.791], [3.803, 1.501, 12.105], [9.176, 7.733, 5.951], [5.084, 4.227, 6.892], [10.095, 8.07, 7.247], [2.203, 3.553, 6.484], [0.196, 9.522, 7.603], [6.27, 3.27, 6.324], [4.989, 9.603, 8.317], [5.355, 1.943, 11.916], [9.394, 0.018, 7.517], [8.726, 1.296, 10.322], [4.281, 3.902, 9.983], [2.123, 1.965, 6.179], [3.675, 5.756, 12.116], [4.599, 9.593, 12.893], [4.152, 5.389, 10.602], [6.756, 10.362, 6.601], [8.835, 9.25, 5.333], [3.671, 7.359, 12.228], [6.355, 0.747, 11.494], [10.26, 2.956, 8.974], [2.582, 0.539, 6.766], [6.294, 7.138, 6.824], [3.144, 9.375, 10.517], [7.734, 7.048, 6.143], [4.745, 5.072, 13.13], [8.407, 3.87, 10.579], [8.752, 4.14, 12.158], [7.401, 4.699, 12.857], [2.128, 5.35, 12.389], [8.424, 9.655, 11.838], [10.331, 5.324, 7.755], [5.438, 3.041, 10.729], [0.824, 5.166, 10.14], [8.772, 2.69, 9.525], [4.402, 4.511, 17.462], [3.7, 4.014, 6.076], [6.089, 8.818, 9.234], [6.624, 7.465, 18.83], [1.334, 7.15, 22.872], [4.831, 0.468, 24.4], [-0.417, 0.781, 22.573], [4.83, 3.275, 24.338], [1.117, 4.628, 20.446], [8.334, 1.9, 22.867], [4.79, 1.076, 18.938], [6.758, 4.876, 18.428], [1.331, 0.468, 24.395], [3.07, 3.787, 20.408], [6.459, 2.232, 18.665], [4.835, 8.528, 24.346], [4.835, 7.152, 22.876], [1.417, 10.036, 20.6], [3.137, -0.162, 18.68], [3.084, 9.816, 23.971], [1.415, 7.46, 20.622], [-0.415, 9.818, 23.969], [6.232, 4.316, 15.208], [3.083, 0.782, 22.58], [8.334, 5.715, 24.397], [4.829, 5.714, 24.399], [6.588, 8.56, 22.394], [1.452, 0.989, 19.05], [-0.417, 6.034, 22.577], [6.114, 3.489, 16.992], [3.011, 5.562, 19.473], [1.332, 5.714, 24.393], [3.083, 6.035, 22.577], [1.33, 3.275, 24.332], [6.583, 6.036, 22.584], [0.816, 6.889, 16.785], [3.077, 3.304, 22.382], [-0.419, 4.564, 23.962], [4.795, 7.428, 20.671], [-0.417, 8.555, 22.391], [8.285, 4.69, 20.576], [9.967, 3.441, 20.2], [3.079, 4.564, 23.963], [4.832, 1.9, 22.87], [8.34, 2.196, 20.762], [5.015, 9.995, 20.291], [6.585, 9.818, 23.975], [4.88, 2.136, 20.74], [1.332, 1.9, 22.864], [6.676, 8.842, 20.366], [1.337, 8.526, 24.341], [8.332, 3.276, 24.336], [-0.422, 3.306, 22.379], [1.137, 6.028, 18.84], [4.777, 6.106, 18.814], [-0.317, 8.866, 20.209], [8.381, 9.801, 20.11], [6.581, 3.309, 22.384], [6.584, 0.785, 22.586], [8.335, 8.527, 24.349], [9.411, 0.41, 16.406], [1.785, 4.412, 17.5], [6.582, 4.565, 23.968], [6.648, 3.436, 20.284], [3.168, 8.781, 20.201], [8.227, 7.342, 20.802], [8.338, 0.469, 24.397], [8.334, 6.116, 19.142], [1.236, 2.161, 20.726], [8.278, 2.84, 16.65], [6.051, 9.789, 17.825], [1.635, 1.715, 16.963], [3.092, 8.558, 22.39], [9.984, 7.332, 18.964], [8.335, 7.154, 22.877], [0.474, 9.762, 18.422], [3.372, 9.368, 14.57], [9.771, 7.908, 14.546], [0.026, 0.385, 13.44], [9.527, 5.254, 15.306], [9.87, 4.865, 18.603], [2.058, 9.08, 16.807], [4.598, 2.041, 16.906], [-0.28, 2.137, 18.54], [1.385, 2.556, 12.629], [5.148, 7.246, 16.773], [9.83, 2.016, 16.633], [0.38, 9.162, 12.44], [3.114, 2.409, 18.95], [0.056, 2.488, 14.988], [8.184, 7.229, 16.931], [9.744, 6.821, 15.888], [6.76, 8.914, 15.318], [5.004, 4.662, 20.347], [2.881, 3.171, 16.809], [3.153, 7.659, 18.495], [7.571, 9.33, 13.566], [6.501, 8.303, 16.968], [2.935, 3.502, 15.168]]}, "run_times": ["melt and quench of 2 cells with the learned potential PET-MAD, 64 runs (168 atoms): 3,523 to 6,731 s each on 4 vCPUs (AMD EPYC, Intel Xeon).", "r²SCAN relaxation, 121 runs (168 atoms): 166 to 1,417 s each on 16 vCPUs (AMD EPYC, Intel Xeon).", "HSE06 single point, 3 runs (168 atoms): 482 to 1,076 s each on 16 vCPUs (AMD EPYC, Intel Xeon)."]}